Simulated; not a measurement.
{"fragment": "CCHCH2CHCCH2CH2CHO", "formula": "C8H9O", "face": "Ru(0001)", "about": "Part of a network of reactions for the thermal atomic layer deposition of Ru on itself. The slab was cut from the crystal at rev-vdW-DF2's lattice (a = 2.711, c = 4.276 Å), and is 6.4 Å thick, with its lowest 50% of atoms held. In rev-vdW-DF2's tests of this slab with Cl, CO and an adatom, a finer k-mesh than the energies' moved an energy of adsorption by up to 0.01 eV (0.5%), a wider cell (where the site was the same) by 0.01 eV (0.6%), and more held layers by 0.07 eV (3.3%), where the percentages are of those energies' mean size.", "method": "Plane-wave PAW DFT. rev-vdW-DF2 made the structures and vibrations, from starts that learned potentials proposed, and r²SCAN+rVV10, optB88-vdW and RPBE are single points on those structures. optB88-vdW is close kin to rev-vdW-DF2, so their agreement shows little, and RPBE has no dispersion, so it binds large fragments too weakly. A star marks what is adsorbed. Each fragment is alone in its cell on a clean face, where a film that grows is crowded and rough. Energies are electronic, with no zero-point energy unless they say so. The slab is Ru64, with its lowest 32 atoms held, in a cell of 1.02 nm² by 22.5 Å, with a dipole correction. Its k-mesh is 2×2 shifted for structures and 3×3 shifted for energies, which are extrapolated from a Gaussian smearing of 0.2 eV. Each energy had a search for lower electronic states. rev-vdW-DF2's also tested for a magnet, and the other methods have spin only where it found one. Free molecules and solids were relaxed in rev-vdW-DF2 too, in cells and meshes of their own, and each method has one cutoff for them and the slab. Atoms count as bonded within 1.22 times the sum of their covalent radii plus 0.1 Å, and hollows of different stacking aren't told apart. Wavenumbers are with the slab held still, so by the reduced mass the stretch of a bond to one of its atoms is too low, by up to about half where that atom is much the lighter.", "search": "The learned potential PET-MAD relaxed 112 starts, which were made by docking it at random sites. It then tried 96 changes to the lowest. Another learned potential relaxed 144 more starts. DFT relaxed 5 of the proposed structures.", "known_errors": ["Against 9 binding energies of H, O and small molecules on Ru, Rh and Ir, derived from measurements, the mean absolute error was 0.33 eV (29% of the mean size) in rev-vdW-DF2, 0.49 (43%) in r²SCAN+rVV10, 0.33 (29%) in optB88-vdW and 0.29 (25%) in RPBE. In rev-vdW-DF2, all of them were too strong. RPBE's error is mostly that of NH₃ and two alkanes, which it binds too weakly or not at all. In rev-vdW-DF2, 7 differences between them of over 0.2 eV (0.61 on average) were 25% off, and 100% had the right sign. So rev-vdW-DF2 missed our pass mark (0.2 eV and 25%, with differences under 50% off and 85% right in sign). Trends between faces are barely tested. No measured case had a halogen, a precursor or a large ligand, or was on Mo or a compound.", "A random 75 early fragments were searched again, about three times as hard and from another seed. In rev-vdW-DF2 that found a state over 0.1 eV lower (3% of a mean formation energy) in 6 of them, by at most 0.8 eV. The larger ones among them had had about 50 to 65 starts on PET-MAD, where later ones have 112."], "first_starts_that_became_something_else_on_PET-MAD": {"cyclo[C(CH2CH2CHO)CCHCH2CH]*": 4, "CCHCH2CHCCH2CH2CO* + H*": 4, "CCHCH2CCCH2CH2CHO* + H*": 2, "cyclo[C(CHCH2CHC)CH2CH2CHO]*": 1, "others": 1}, "formation_energy_eV": {"reaction": "8 CH4(g) + H2O(g) → CCHCH2CHCCH2CH2CHO* + 12.5 H2(g)", "rev-vdW-DF2": 6.47, "r²SCAN+rVV10": 7.2, "optB88-vdW": 6.69, "RPBE": 10.08, "range": "3.61 eV, 47% of their mean size (0.73 eV without RPBE)", "signs": "agree"}, "in_rev-vdW-DF2": {"bonded": "C to 3 Ru (×2); C to 1 Ru (×3); C to 2 Ru; H to 1 Ru (×2); O to 1 Ru", "bonds_to_the_slab_Å": {"C1–Ru(s)": [2.01, 2.01, 2.09], "C2–Ru(s)": [2.27], "C7–Ru(s)": [2.16], "C9–Ru(s)": [2.09, 2.12], "C13–Ru(s)": [2.38], "H15–Ru(s)": [1.87], "C16–Ru(s)": [2.3, 2.38, 2.52], "H17–Ru(s)": [2.01], "O18–Ru(s)": [2.06]}, "own_bonds_Å": {"C1–C2": 1.41, "C2–C4": 1.51, "C4–C7": 1.53, "C7–C9": 1.49, "C9–C10": 1.52, "C10–C13": 1.53, "C13–H15": 1.21, "C13–C16": 1.51, "C16–H17": 1.16, "C16–O18": 1.33}, "bader_charge_e": -1.36, "bader_charges_e": {"C1": -0.49, "C2": -0.09, "C4": 0.05, "C7": -0.13, "C9": -0.29, "C10": 0.05, "C13": -0.06, "C16": 0.46, "O18": -1.02}, "work_function_eV": {"clean": 5.3, "with_it": 4.42}, "d_band_centre_of_the_bonded_atoms_when_clean_eV": -1.46, "largest_move_of_a_slab_atom_Å": 0.14, "wavenumbers_cm-1": "114 138 152 192 223 259 299 307 308 349 363 421 430 454 492 497 536 569 676 745 789 819 840 852 890 921 971 977 1017 1038 1080 1093 1108 1149 1155 1170 1205 1212 1249 1280 1291 1353 1390 1404 1547 1877 2306 2810 2878 2888 2905 2943 2944 3012", "poses_and_their_eV_above_it_on_the_structures_mesh": [["C to 3 Ru (×2); C to 1 Ru (×3); C to 2 Ru; H to 1 Ru (×2); O to 1 Ru", 0.0], ["C to 3 Ru (×2); C to 1 Ru (×4); H to 1 Ru; O to 2 Ru", 0.03], ["C to 3 Ru; C to 1 Ru (×2); C to 2 Ru (×2); H to 1 Ru; O to 1 Ru", 0.05], ["C to 3 Ru; C to 1 Ru (×2); C to 2 Ru (×2); H to 1 Ru; O to 2 Ru", 0.06], ["C to 3 Ru; C to 1 Ru (×3); C to 2 Ru; O to 2 Ru", 0.09]], "structure_Å": "C1 0.00 0.00 1.31; C2 -0.15 1.08 2.21; H3 0.73 1.46 2.74; C4 -1.48 1.40 2.85; H5 -1.50 0.93 3.86; H6 -1.55 2.48 3.03; C7 -2.72 0.93 2.07; H8 -3.63 1.30 2.58; C9 -2.80 -0.51 1.72; C10 -2.96 -1.52 2.84; H11 -2.17 -1.33 3.60; H12 -3.92 -1.33 3.36; C13 -2.87 -2.99 2.44; H14 -2.48 -3.64 3.25; H15 -1.89 -3.07 1.75; C16 -4.05 -3.71 1.85; H17 -5.05 -3.15 2.00; O18 -4.10 -5.03 2.04; Ru(s) -1.43 -0.77 0.12; Ru(s) 1.40 -0.76 0.09; Ru(s) -0.02 1.64 0.01; Ru(s) -2.73 1.64 0.03; Ru(s) -4.04 -0.72 0.05; Ru(s) -2.71 -3.11 0.08; Ru(s) -4.08 -5.45 0.03; Ru(s) -5.45 -3.06 0.03"}, "run_times": ["a search for a fragment's poses with the learned potential PET-MAD (82 atoms): 828 s on 16 vCPUs (Intel Xeon).", "relaxations with a learned potential, and not DFT (82 atoms): 27 s on one shared H100.", "rev-vdW-DF2 relaxation of a slab, 6 runs (64 to 82 atoms): 29 to 538 s each on 16 vCPUs (AMD EPYC, Intel Xeon).", "rev-vdW-DF2 single point on a slab, with a search for lower electronic states, 4 runs (64 to 82 atoms): 16 to 644 s each on 16 vCPUs (AMD EPYC, Intel Xeon).", "r²SCAN+rVV10 single point on a slab, with a search for lower electronic states, 2 runs (64 to 82 atoms): 130 to 218 s each on 16 vCPUs (AMD EPYC, Intel Xeon).", "optB88-vdW single point on a slab, with a search for lower electronic states, 2 runs (64 to 82 atoms): 32 to 61 s each on 16 vCPUs (AMD EPYC).", "RPBE single point on a slab, with a search for lower electronic states, 2 runs (64 to 82 atoms): 24 to 77 s each on 16 vCPUs (AMD EPYC, Intel Xeon).", "rev-vdW-DF2 force constants of an adsorbate by finite differences in the DFT code, 3 runs (82 atoms): 632 to 907 s each on 16 vCPUs (AMD EPYC, Intel Xeon)."]}